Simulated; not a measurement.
{"formula": "CoNi5Zn4", "space_group": "P4/mmm", "property": "magnetic ground state among collinear orders", "method": {"name": "r²SCAN", "program": "dft", "known_error": "On metals of V to Ni other than oxides and halides in our tests, it told rightly whether a magnet has a net moment or is an antiferromagnet in 82 of 96, made strong magnets' net moments 14% too large on average, and gave moments to 13 of 22 that have no magnetic order. Its competing phases and elements may have used any of our builds. Put on one zero, their energies agreed within 0.13 meV per atom in nine of ten, but about one magnetic run in fifty ended in another state."}, "notes": ["The moments are spins alone, and a site's is that within a sphere whose radius is about 0.4 of its atom's shortest bond.", "A label such as Ni2 counts that element's sites, in the structure's order.", "Moments that are too large can reverse the polarisation's sign, as they do in iron.", "r²SCAN puts the magnetic metals Cr, Fe and Co too low in energy beside many of their compounds, so one that has been made can seem unstable, most of all where that element is among its competing phases.", "In our tests r²SCAN made most magnetic metals' net moments too large, a few by over half. A weak moment can be several times too large, and even a large one may not be real."], "caution": "Some of these results are doubtful; see the notes after them.", "structure": {"cell": {"a": 2.618, "c": 16.633}, "sites": [["Co", "1a", 0, 0, 0], ["Ni", "1d", 0.5, 0.5, 0.5], ["Ni", "2h", 0.5, 0.5, 0.0958], ["Ni", "2h", 0.5, 0.5, 0.2995], ["Zn", "2g", 0, 0, 0.1991], ["Zn", "2g", 0, 0, 0.3998]], "relaxed_in": "r²SCAN", "starting_structure": "a calculated one from the Alexandria database"}, "values": {"magnetic_order": "ferromagnetic", "kind_of_order_is_decided_in_this_method": false, "net_moment_μB_per_formula_unit": 2.91, "magnetisation_T": 0.3, "site_moments_μB": {"Co": 2.11, "Ni2": 0.57, "Ni3": -0.05}, "spin_polarisation_at_fermi_level_percent": -26, "list_of_orders": [{"order": "parallel spins", "energy_meV_per_magnetic_atom": 0}, {"order": "spins opposed in none of the Co–Co pairs at 2.62 Å, none at 3.71 Å and all at 16.58 Å", "energy_meV_per_magnetic_atom": 1.3}, {"order": "spins opposed in 1/4 of the Co–Co pairs at 2.62 Å, half at 3.71 Å and all at 16.58 Å", "energy_meV_per_magnetic_atom": 49}, {"order": "spins opposed in half of the Co–Co pairs at 2.62 Å, all at 3.71 Å and none at 16.58 Å", "energy_meV_per_magnetic_atom": 70}, {"order": "spins opposed in all of the Co–Co pairs at 2.62 Å, none at 3.71 Å and all at 16.58 Å", "energy_meV_per_magnetic_atom": 106}]}, "ground_state": {"method": "r²SCAN", "program": "dft", "energy_above_hull_meV_per_atom": 28}, "notes_on_the_results": {"notes": ["By their coarse meshes of k-points, the list's energies can be several meV off.", "The polarisation is averaged over about 0.1 eV, and is negative since it favours the minority spin.", "The magnetic order is undecided, since the lowest states are too close to rank with confidence. One of them has opposed spins and no net moment, and the values are for another.", "This is the lowest state found from ten collinear starts. The list's distances and energies, per magnetic atom, are from rougher runs with fewer k-points, on the structure relaxed from parallel spins. With the full k-points, and relaxed only where that promised a gain, the best other state lies 0.1 meV per magnetic atom higher. The list leaves out further states, from +71 up. The atoms that count as magnetic here are all of the Co and 2/5 of the Ni."]}}